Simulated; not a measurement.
{"formula": "Ba2ThMg2Bi4", "space_group": "C2/m", "property": "orbital make-up of the electronic states", "method": {"name": "r²SCAN+rVV10, with Löwdin's projections of the states", "program": "our DFT code", "known_error": "In our tests on 61 crystals, our DFT code and VASP agreed within 0.05 eV on a centre and 1 point on a share nine times in ten, but another choice of orbitals often changes a share by 10 to 60% of itself, and typically moves a centre by 0.1 eV, or by 0.3 for an early metal's d and 0.7 for a metal's p."}, "notes": ["Our DFT code projects the states on free atoms' orbitals, made orthogonal by Löwdin's method, and our own script averages over energy, so counts and shares are approximate.", "A shell's centre is the mean energy of the middle 80% of its filled states, over all its element's atoms, and its marks are the means around their 10% and 90% points. Its count includes its share of the bonds, so a formally empty shell has one too.", "Energies are from the valence-band top, and states are counted down to −12 eV, or −17 for Ba 5p, Th 6d, Bi 6s and Bi 6p. A shell may have gaps between its marks, so its centre is a mean and needn't be a level. Weight in a distant band can pull a mark far out, and the centre too.", "The shares of the highest filled and the lowest empty state are means over any states that are degenerate with them. Those within 0.3 eV can differ, since a flatter band nearby can outweigh that state.", "In reality the 5f states of Th are much changed by spin–orbit coupling and by correlation, which are left out, so their figures are only a rough guide.", "The rest of the states lies in shells that aren't named, such as most elements' outer s, or in no orbital, as between the atoms. Most metals' empty p shells aren't projected on, so their neighbours' counts and shares take in part of that weight.", "The empty d shell of Ba is projected on for the shares, and not for the counts.", "The d shells of Ba and Th are wide enough to take in part of the neighbours' states, so their weight in the filled states can be too high.", "The f shell of Th is empty in the free atom, so its count is mixed in from other states, and its weight in the filled states depends much on the projection.", "r²SCAN puts the empty f levels of Th too low, so their share of the lowest empty states can be too high.", "The remaining notes are on the crystal's structure and ground state.", "The ground state's two gaps alone don't show whether spin–orbit coupling has inverted the bands.", "Without spin–orbit coupling, the gap in r²SCAN+rVV10 of a compound of Pb, Bi or Po can be far wider than the real one, as it is in PbTe and Bi₂Te₃.", "With spin–orbit coupling a gap in r²SCAN+rVV10 is usually too narrow, unless the bands are inverted, so it needn't be nearer the real one than the gap without."], "structure": {"cell": {"a": 17.03, "b": 4.68, "c": 8.415, "beta": 109.92}, "sites": [["Ba", "4i", 0.1303, 0, 0.5684], ["Th", "2a", 0, 0, 0], ["Mg", "4i", 0.3225, 0, 0.0098], ["Bi", "4i", 0.2054, 0, 0.2091], ["Bi", "4i", 0.4886, 0, 0.2577]], "relaxed_in": "r²SCAN+rVV10", "starting_structure": "a calculated one from the Alexandria database"}, "values": {"filled_shells": {"Ba 5p": {"electrons_per_atom": 6.0, "centre_eV": -14.21, "lower_mark_eV": -14.4, "upper_mark_eV": -14.0}, "Th 6d": {"electrons_per_atom": 2.6, "centre_eV": null, "lower_mark_eV": null, "upper_mark_eV": -1.1}, "Th 5f": {"electrons_per_atom": 0.5, "centre_eV": -1.19, "lower_mark_eV": -3.4, "upper_mark_eV": -0.4}, "Bi 6s": {"electrons_per_atom": 1.8, "centre_eV": -10.58, "lower_mark_eV": -11.0, "upper_mark_eV": -9.2}, "Bi 6p": {"electrons_per_atom": 4.5, "centre_eV": -2.07, "lower_mark_eV": -3.7, "upper_mark_eV": -0.9}}, "shares_within_0.3_eV_of_the_valence_band_top_percent": {"Bi 6p": 64, "Th 5f": 17, "Ba 5d": 11, "Th 6d": 4, "Bi 6s": 1, "the rest": 3}, "shares_within_0.3_eV_of_the_conduction_band_bottom_percent": {"Th 6d": 43, "Ba 5d": 33, "Bi 6p": 9, "Th 5f": 6, "Bi 6s": 1, "the rest": 8}, "shares_of_the_highest_filled_state_percent": {"Bi 6p": 66, "Th 5f": 20, "Ba 5d": 11, "the rest": 3}, "shares_of_the_lowest_empty_state_percent": {"Th 6d": 43, "Ba 5d": 40, "Bi 6p": 6, "the rest": 11}}, "ground_state": {"method": "r²SCAN+rVV10", "program": "our DFT code", "energy_above_hull_meV_per_atom": 13, "magnetic_order": "none"}, "notes_on_the_results": {"notes": ["Part of Th 6d lies far down, among the s bands, which pull its lower mark down to −8.3 eV, and can pull its centre too, which comes out at −2.58 eV, so neither is given as a value.", "The highest energy at which Ba 5p holds most of the states is −14.07 eV, and the next band begins 2.70 eV above that.", "These states are calculated without spin–orbit coupling, which would split Ba 5p, Bi 6p, Th 5f and Th 6d, and could mix or swap the make-up of the band edges."]}, "run_times": {"this_property": ["Our DFT code, r²SCAN+rVV10 single point with density of states, 2 runs (9 atoms, 196 k-points, 1,183-point k-mesh for the density of states): 59 to 78 s each on 16 vCPUs (Intel Xeon).", "Of these, the runs added for the analysis of the shells (methods run: r²SCAN+rVV10) used 21 vCPU-minutes.", "Of these, the runs added for the analysis of the band edges (methods run: r²SCAN+rVV10) used 16 vCPU-minutes.", "A calculation may also rest on runs that weren't added for it."]}}